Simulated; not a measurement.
{"formula": "CeP5", "space_group": "P2_1/m", "property": "orbital make-up of the electronic states", "method": {"name": "r²SCAN, with Löwdin's projections of the states", "program": "our DFT code", "known_error": "In our tests on 61 crystals, our DFT code and VASP agreed within 0.05 eV on a centre and 1 point on a share nine times in ten, but another choice of orbitals often changes a share by 10 to 60% of itself, and typically moves a centre by 0.1 eV, or by 0.3 for an early metal's d and 0.7 for a metal's p."}, "notes": ["Our DFT code projects the states on free atoms' orbitals, made orthogonal by Löwdin's method, and our own script averages over energy, so counts and shares are approximate.", "A shell's centre is the mean energy of the middle 80% of its filled states, over all its element's atoms, and its marks are the means around their 10% and 90% points. Its count includes its share of the bonds, so a formally empty shell has one too.", "Energies are from the valence-band top, and states are counted down to −12 eV, or −17 for Ce 5d and P 3p. A shell may have gaps between its marks, so its centre is a mean and needn't be a level. Weight in a distant band can pull a mark far out, and the centre too.", "The shares of the highest filled and the lowest empty state are means over any states that are degenerate with them. Those within 0.3 eV can differ, since a flatter band nearby can outweigh that state.", "The rest of the states lies in shells that aren't named, such as most elements' outer s, or in no orbital, as between the atoms. Most metals' empty p shells aren't projected on, so their neighbours' counts and shares take in part of that weight.", "The d shell of Ce is wide enough to take in part of the neighbours' states, so its weight in the filled states can be too high.", "These states are calculated without spin–orbit coupling, which would split Ce 4f.", "The remaining notes are on the crystal's structure and ground state.", "The measured crystal that matches it was made under high pressure, and may be only metastable at normal pressure.", "r²SCAN leaves the 4f electron of trivalent Ce at the Fermi level, which can make an insulator a metal. A partly filled 4f shell has several states in r²SCAN, and a calculation can end in one that is up to 0.1 eV per atom above the lowest.", "In our tests on intermetallic compounds and pnictides of trivalent Ce, HSE06 closed so narrow a gap in about half, and widened it in most others. So the gap in r²SCAN can be too wide as well as too narrow, and the crystal may be a metal.", "r²SCAN can choose the wrong magnetic order, or give one to a crystal that really has none."], "caution": "The crystal's structure or ground state is in some doubt; see the notes after the results.", "structure": {"cell": {"a": 4.924, "b": 9.637, "c": 5.545, "beta": 105.11}, "sites": [["Ce", "2e", 0.0347, 0.25, 0.3712], ["P", "2e", 0.2895, 0.25, 0.9264], ["P", "4f", 0.2937, 0.5402, 0.3914], ["P", "4f", 0.3803, 0.5905, 0.0377]], "relaxed_in": "r²SCAN", "starting_structure": "a measured one from the Crystallography Open Database"}, "values": {"filled_shells": {"Ce 5d": {"electrons_per_atom": 1.9, "centre_eV": -3.36, "lower_mark_eV": -9.7, "upper_mark_eV": -1.1}, "Ce 4f": {"electrons_per_atom": 1.2, "centre_eV": -0.33, "lower_mark_eV": -1.9, "upper_mark_eV": -0.1}, "P 3p": {"electrons_per_atom": 3.4, "centre_eV": -4.16, "lower_mark_eV": -9.9, "upper_mark_eV": -1.3}}, "shares_within_0.3_eV_of_the_valence_band_top_percent": {"Ce 4f": 77, "P 3p": 17, "Ce 5d": 4, "the rest": 2}, "shares_within_0.3_eV_of_the_conduction_band_bottom_percent": {"P 3p": 40, "Ce 5d": 21, "Ce 4f": 19, "the rest": 19}, "shares_of_the_highest_filled_state_percent": {"P 3p": 86, "Ce 4f": 6, "Ce 5d": 3, "the rest": 4}, "shares_of_the_lowest_empty_state_percent": {"P 3p": 45, "Ce 5d": 24, "Ce 4f": 6, "the rest": 25}}, "ground_state": {"method": "r²SCAN", "program": "our DFT code", "energy_above_hull_meV_per_atom": 0, "magnetic_order": "antiferromagnetic", "kind_of_order_is_decided_in_this_method": false}, "notes_on_the_results": {"notes": ["The remaining notes are on the crystal's structure and ground state.", "The magnetic order is undecided, since the lowest states are too close to rank with confidence."]}, "run_times": {"this_property": ["Our DFT code, r²SCAN single point with density of states (24 atoms, 112 k-points, 539-point k-mesh for the density of states, spin-polarised): 4.2 min on 16 vCPUs (AMD EPYC)."]}}